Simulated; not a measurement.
{"property": "adsorption energy", "adsorbate": "SiH2", "adsorbate_name": "silylene", "adsorbate_formula": "H2Si", "surface": "bare TiN(100)", "series": ["Adsorption of SiHx on bare TiN(100), changing the number of H", "Adsorption of SiH2 on the metals, nitrides and oxides that meet in selective deposition, changing the surface"], "definition": "The energy of the slab with one adsorbate, less those of the relaxed clean slab and the free adsorbate, so that a negative one means binding. It has no zero-point, thermal or spin–orbit term.", "method": "Plane-wave PAW DFT, with a dipole correction and Gaussian smearing of 0.2 eV, extrapolated to none. r²SCAN+rVV10 relaxed the slabs at a cutoff of 570 eV with a shifted 2×2 mesh, and their energies are single points with a Γ-centred 3×3 mesh. rev-vdW-DF2, vdW-DF2 and RPBE each relaxed the lowest structure and its references again, with no search of its own (so a looser form may be lower in it) and with the slab scaled to its own lattice, at 510 eV (570 for vdW-DF2). The free adsorbate is in a box, at Γ with 0.01 eV of smearing. The DFT code's cutoffs are the middle of a smooth edge, and its single points have its search for lower electronic states. The slab's runs have no spin.", "slab": "The slab was cut from the bulk crystal, with 4 atomic layers. The lowest 2 are held at the bulk's places. Its cell has 52 Ti and 52 N, and one adsorbate on one side, which is 0.86 per nm².", "search": "The learned potential PET-MAD with D3 and another learned potential proposed poses from 208 starts and 24 further moves. DFT took a few steps in 8 trials, and went on to relax 1. The search was for the whole molecule, and didn't look for its reactions, whose products may lie much lower. Starts were put in contact, so a barrier may lie between the gas and a structure here.", "known_errors": "Against 5 measured energies of small molecules on RuO₂, IrO₂ and TiN, r²SCAN+rVV10 failed our check. It missed them by 0.47 eV on average (41% of their mean), mostly binding too strongly. The other methods' errors in the energies were 31% in rev-vdW-DF2, 17% in vdW-DF2 and 36% in RPBE. None of those adsorbates had Si. Against the RPA on its own structures, on Cu, Ru, Mo and TiN, r²SCAN+rVV10 bound molecules more strongly by 0.42 eV on average (44%, in 38 cases), and atoms and radicals by 0.45 eV (12%, in 17). rev-vdW-DF2 did so by 21% and 13%. In 70 random cases, two searches that were at least as thorough as this one differed by over 0.05 eV in five (by up to 1.2 eV, or about 50%), and in a sixth only one of them found a minimum with the molecule whole. So a lower structure is missed in a few per cent or more. In 25 cases, 1.3 to 2 times the area moved the energy by 0.02 eV on average (1%), and 0.19 at most. On ten metallic faces two more held layers moved CO's and O's energies by 0.06 eV on average (2%), and by 0.13 at most. ", "adsorption_energy_eV": {"r²SCAN+rVV10": -3.09, "rev-vdW-DF2": -2.77, "vdW-DF2": -2.21, "RPBE": -2.16}, "agreement": "The 4 functionals agree on the sign. They span 0.93 eV, or 30% of r²SCAN+rVV10's value.", "in_r²SCAN+rVV10": {"geometry": {"about": "A bond here is a distance within 0.4 Å of the sum of two covalent radii, or 0.3 Å with H.", "binding": "Its Si is bonded to 1 N of the surface; 2 of its H are each bonded to 1 Ti of the surface.", "bonds_to_the_surface": {"adsorbate Si (which had bonds to 2 H) to surface N (which had bonds to 5 Ti)": {"ang": [1.81], "bond_index_ICOBI": [0.8]}, "adsorbate H (which had bonds to 1 Si) to surface Ti (which had 5 N among its neighbours)": {"ang": [2.05, 2.05], "bond_index_ICOBI": [0.15, 0.15]}}, "height_of_its_lowest_Si_over_the_outermost_N_and_Ti_ang": 1.89, "its_most_changed_bonds_free_and_adsorbed_ang": {"Si–H": [[1.523, 1.59], [1.523, 1.59]]}, "angles_free_and_adsorbed_deg": {"at its bonded Si": [[90.8], [93.1]]}, "largest_move_in_the_slab_but_for_H_ang": {"Ti": 0.1}, "shortest_distance_to_its_periodic_images_ang": 8.95}, "parts_of_the_energy_eV": {"straining_the_slab": 0.26, "straining_the_adsorbate": 0.07, "joining_the_two_in_those_shapes": -3.42}, "rVV10's_term_within_the_whole_eV": -0.23, "bader_charges_e": {"net_on_the_adsorbate's_atoms": 0.15, "at_its_closest_bonds_before_and_after": {"adsorbate Si (which had bonds to 2 H)": [1.39, 1.52], "surface N (which had bonds to 5 Ti)": [-1.78, -2.08], "adsorbate H (which had bonds to 1 Si)": [-0.7, -0.69], "surface Ti (which had 5 N among its neighbours)": [1.84, 1.84]}}, "dipole_of_the_free_adsorbate_debye": 0.19, "work_function_clean_and_covered_eV": [2.78, 3.25], "d_band_centre_of_the_clean_site_from_the_fermi_level_eV": {"Ti": 0.83}, "vibrations": {"about": "Harmonic and unscaled. The slab is fixed but for atoms bonded to the adsorbate (unless 6.5 or more times as heavy as their partner), so some modes are partly the slab's. The zero-point change is with all of it fixed. The adsorbed list has only modes with over 12% of their kinetic energy on the adsorbate, so it may lack the Si–N stretching against the surface, in which mostly the slab's lighter atom moves. Modes against the surface are rough, and those under 100 cm⁻¹ aren't listed.", "free_per_cm": [2041, 2038, 1010], "adsorbed_per_cm": [1640, 1638, 1035, 1020, 821, 706, 515, 266, 176, 153], "change_of_zero_point_energy_on_adsorption_eV": 0.14}, "structure": {"about": "In Å, from the slab's nearest atom, with z along the outward normal.", "cell_ang": [[10.77, 0.0, 0.0], [0.0, 10.77, 0.0], [0.0, 0.0, 23.0]], "adsorbate": ["Si 0.08 0.12 1.80", "H 1.65 0.38 1.88", "H -0.27 1.67 1.88"], "nearest_atoms_of_the_slab": ["N 0.00 0.00 0.00", "Ti -0.42 2.15 -0.11", "Ti 2.15 0.42 -0.11", "N 1.66 2.50 -0.05", "N 2.48 -1.68 -0.02", "N -2.50 1.64 -0.02", "Ti 0.41 -2.18 -0.15", "Ti -2.17 -0.45 -0.15", "N 4.15 0.83 0.00", "N -0.84 4.14 0.00", "N -1.67 -2.50 -0.03", "Ti 3.72 2.90 -0.17", "Ti 1.24 4.57 -0.17"]}}, "as_the_other_functionals_relaxed_it": {"rev-vdW-DF2": {"lattice_longer_by_percent": 0.1, "bond_from_its_Si_to_N_ang": 1.83}, "vdW-DF2": {"lattice_longer_by_percent": 2.5, "bond_from_its_Si_to_N_ang": 1.85}, "RPBE": {"lattice_longer_by_percent": 1.2, "bond_from_its_Si_to_N_ang": 1.84}}, "orbital_levels_from_the_vacuum_eV": {"about": "An empty level within 1.2 eV of the vacuum is left out.", "r²SCAN+rVV10": {"free_adsorbate": {"highest_filled": -6.02, "lowest_empty": -3.78}}}, "runs_below": "They are those on the slab with its adsorbate, and any that ran out of memory. The references' had like inputs, and are left out with their warnings. The first steps were stopped after six on purpose, which the DFT code can call a failure.", "run_times": ["relaxations with a learned potential, and not DFT (107 atoms): 18 s on one shared H100.", "search for poses with the learned potential PET-MAD-S 1.6.0 and D3 (107 atoms): 362 s on 16 vCPUs (Intel Xeon).", "r²SCAN+rVV10 first steps from several poses in the DFT code, 2 runs (107 atoms): 501 to 530 s each on 8 vCPUs (AMD EPYC).", "r²SCAN+rVV10 relaxation (107 atoms): 126 s on 8 vCPUs (AMD EPYC).", "r²SCAN+rVV10 forces at displaced structures, for vibrations, in the DFT code (107 atoms): 1,454 s on 8 vCPUs (AMD EPYC).", "run in the DFT code that needed more memory: 455 s on 8 vCPUs (AMD EPYC).", "r²SCAN+rVV10 single point (107 atoms): 418 s on 16 vCPUs (AMD EPYC).", "rev-vdW-DF2 relaxation (107 atoms): 105 s on 8 vCPUs (AMD EPYC).", "rev-vdW-DF2 single point (107 atoms): 98 s on 8 vCPUs (AMD EPYC).", "vdW-DF2 relaxation (107 atoms): 115 s on 8 vCPUs (AMD EPYC).", "vdW-DF2 single point (107 atoms): 161 s on 8 vCPUs (Intel Xeon).", "RPBE relaxation (107 atoms): 114 s on 8 vCPUs (AMD EPYC).", "RPBE single point (107 atoms): 77 s on 8 vCPUs (AMD EPYC)."]}